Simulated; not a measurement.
{"formula": "SrCoSn2", "space_group": "Cmcm", "property": "Bader charges", "method": {"name": "r²SCAN, with Bader's analysis of the density", "program": "our DFT code", "known_error": "In our tests on over 100 crystals, our DFT code's and VASP's mean charges of an element differed by 0.01 e in the median, and by about 0.3 e at most, in perchlorates, where our DFT code's match a calculation with all the electrons."}, "notes": ["A Bader charge is not an oxidation state: in a salt it's usually smaller, and in an alloy it also counts how the atoms share the space.", "Our own script averages the atoms' charges, and gives any maximum of the density on a bond between two like atoms of a non-metal or metalloid to those atoms.", "Electrons between the atoms, as in an electride, count as an atom's unless the density has a maximum there.", "The values leave out spin–orbit coupling.", "The remaining notes are on the crystal's structure and ground state.", "r²SCAN puts the magnetic metals Cr, Fe and Co too low in energy beside many of their compounds, so one that has been made can seem unstable, most of all where that element is among its competing phases.", "A non-collinear magnetic order, of which none was calculated, may be lower.", "r²SCAN can give a metal moments that are too large, or that the real one lacks, and can choose the wrong order."], "caution": "The crystal's structure or ground state is in some doubt; see the notes after the results.", "structure": {"cell": {"a": 4.231, "b": 11.944, "c": 7.516}, "sites": [["Sr", "4c", 0, 0.057, 0.25], ["Co", "4c", 0, 0.7837, 0.25], ["Sn", "8f", 0, 0.3384, 0.0534]], "relaxed_in": "r²SCAN", "starting_structure": "a guess, made by putting other elements into a known structure and scaling its cell"}, "values": {"mean_charges_e": {"Sr": 1.34, "Co": -0.53, "Sn": -0.4}, "mean_basin_volumes_Å3": {"Sr": 19.9, "Co": 17.5, "Sn": 28.8}}, "ground_state": {"method": "r²SCAN", "program": "our DFT code", "energy_above_hull_meV_per_atom": 155, "magnetic_order": "antiferromagnetic"}, "notes_on_the_results": {"notes": ["The remaining notes are on the crystal's structure and ground state.", "Another structure of this formula, one built by analogy with a form of SrNiSn₂, in space group Cmcm too but with its atoms arranged differently, lies 35 meV per atom below the crystal."]}, "run_times": {"this_property": ["Our DFT code, r²SCAN single point with Bader charges (16 atoms, 240 k-points, spin-polarised): 49 s on 16 vCPUs (AMD EPYC)."]}}